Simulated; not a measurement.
{"formula": "ScAl3", "space_group": "Pm-3m", "property": "core-level binding energy in X-ray photoemission", "of": {"line": "Sc 2p3/2"}, "method": {"name": "HSE06 without the valence electrons' spin–orbit coupling, with a core electron lifted to the Fermi level on one atom in a supercell of 32 atoms, and the valence electrons relaxed (ΔSCF)", "program": "dft", "known_error": "In our tests without moments, this calculation in HSE06 missed 25 measured lines of B to Ti by 0.45 eV on average, mostly on the low side."}, "notes": ["The energies are the calculation's own, with no measured line to set their scale. In the supercell, the DFT code's search for a lower state of the electrons was off. Satellites, vibrations and surfaces are left out."], "caution": "The crystal's structure or ground state is in some doubt; see the notes after the results.", "values": {"binding_energy_from_the_fermi_level_eV": 397.82, "counted_from": "the Fermi level"}, "structure": {"cell": {"a": 4.086}, "sites": [["Sc", "1a", 0, 0, 0], ["Al", "3c", 0, 0.5, 0.5]], "relaxed_in": "r²SCAN", "starting_structure": "a calculated one from the Materials Project"}, "ground_state": {"method": "r²SCAN", "program": "dft", "energy_above_hull_meV_per_atom": 0, "magnetic_order": "none"}, "notes_on_the_results": {"notes": ["The same calculation in plain r²SCAN gives 400.27 eV. Part of that difference is the core's own, and alike in all of the element's crystals.", "The energies include −0.10 eV, by which a finer search of the k-points moves their zero in the ground state's own functional.", "The remaining notes are on the crystal's structure and ground state.", "Learned potentials relaxed some other structures of this formula and put them higher, and DFT didn't calculate them, so one may still be lower."]}, "run_times": {"this_property": ["HSE06 single point (4 atoms, 432 k-points): 20 s on 16 vCPUs (AMD EPYC).", "HSE06 ΔSCF core-level binding energy from a ground state and a spin-polarised core-hole run (32 atoms, 54 k-points): 4.3 min on 16 vCPUs (AMD EPYC).", "r²SCAN single point (4 atoms, 432 k-points): 3 s on 4 vCPUs (AMD EPYC).", "r²SCAN ΔSCF core-level binding energy from a ground state and a spin-polarised core-hole run (32 atoms, 54 k-points): 13 s on 16 vCPUs (AMD EPYC).", "Together these used 79 vCPU-minutes."]}}